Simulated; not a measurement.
{"series": "A free film of wurtzite (P6₃mc) GaN with (11-20) faces, 10 layers of cations thick, at its crystal's own lattice, with both faces ended alike", "what_changes": "the ending", "about": "These values are gathered from the members' own records, and the series may have further members that aren't given here. A pair of members is compared in the methods that have both. The methods disagree on it if two put it in opposite orders, each by more than any stated margin, and it's otherwise too close to tell if one is within that margin. Signs are counted likewise. A percentage is null where the mean size is within the margin. Agreement between methods doesn't show that they're right.", "quantities": [{"quantity": "the film's gap, in eV", "methods_and_checks": [{"for": ["bare"], "about": "Single points, in VASP unless another code is named, on r²SCAN+rVV10 structures that the learned potential PET-MAD searched, at 0 K with static nuclei. One-shot HSE06 is HSE06's energy and levels on r²SCAN+rVV10's orbitals, without self-consistency. The crystals' ionisation energies in HSE06, one-shot or self-consistent, against 9 from photoemission on oxides and GaN: 7% off on average (our mark is 10%), and 3 are too large in size; the changes between them are 71% off (mark 50%), and 24 of 27 go the right way. This missed our marks. A search with twice the effort, from another seed, found a lower form, by over 0.02 J/m², in 0 of 40 bare films that keep their phase. The largest gain was 0.00 J/m², or 0% of their mean surface energy. The records give the forms so found, but a film with no such start may have missed as much. One-shot gaps are wider than self-consistent ones by 10% in TiO2, 32% in CeO2, and within 5% of them in our other compounds that had both."}, {"for": ["1 × (H2O taken up) on each face", "3 × (H2O taken up) on each face", "4 × (H2O taken up) on each face", "1 × (HF taken up) on each face", "3 × (HF taken up) on each face", "1 × (HCl taken up) on each face", "1 × (NH3 taken up) on each face"], "about": "Single points, in VASP unless another code is named, on r²SCAN+rVV10 structures that the learned potential PET-MAD searched, at 0 K with static nuclei. One-shot HSE06 is HSE06's energy and levels on r²SCAN+rVV10's orbitals, without self-consistency. The crystals' ionisation energies in HSE06, one-shot or self-consistent, against 9 from photoemission on oxides and GaN: 7% off on average (our mark is 10%), and 3 are too large in size; the changes between them are 71% off (mark 50%), and 24 of 27 go the right way. This missed our marks. A search with twice the effort, from another seed, found a lower form, by over 0.02 J/m², in 3 of 34 films with an ending or moved ions that keep their phase. The largest gain was 0.09 J/m², or 8% of their mean surface energy. The records give the forms so found, but a film with no such start may have missed as much. With hydrogen on the faces, the levels depend on which of several nearly tied arrangements is lowest. In 33 of our first 94 watered films with several forms, those within 0.1 eV of each other differed by over 0.5 eV in the vacuum's step, and by up to 1.9 eV, or 30% of an ionisation energy. One-shot gaps are wider than self-consistent ones by 10% in TiO2, 32% in CeO2, and within 5% of them in our other compounds that had both."}], "members": [{"member": "bare", "r²SCAN+rVV10": 2.17, "one-shot HSE06": 3.05}, {"member": "1 × (H2O taken up) on each face", "r²SCAN+rVV10": 2.3, "one-shot HSE06": 3.21}, {"member": "3 × (H2O taken up) on each face", "r²SCAN+rVV10": 2.64, "one-shot HSE06": 3.58}, {"member": "4 × (H2O taken up) on each face", "note": "It was cut through a plane of cations, which left at least one face grooved or stepped, with its outer plane only partly filled. Its layers here are equal groups of cations in order of their heights as cut, and one may span two planes. It lies on another cut of the crystal than the one that breaks the fewest bonds, on which it ended higher or left its phase. Like films may lie on either cut, and a difference between them can be mainly due to that. The bare film that its change counts from lies on another cut of the crystal, so that change includes rearranging the film from one cut to the other. Some of its molecules are on no cation, and its levels depend on how those are turned, so they aren't compared."}, {"member": "1 × (HF taken up) on each face", "r²SCAN+rVV10": 2.19, "one-shot HSE06": 3.12}, {"member": "3 × (HF taken up) on each face", "note": "It was cut through a plane of cations, which left at least one face grooved or stepped, with its outer plane only partly filled. Its layers here are equal groups of cations in order of their heights as cut, and one may span two planes. It lies on another cut of the crystal than the one that breaks the fewest bonds, on which it ended higher or left its phase. Like films may lie on either cut, and a difference between them can be mainly due to that. The bare film that its change counts from lies on another cut of the crystal, so that change includes rearranging the film from one cut to the other.", "r²SCAN+rVV10": 2.66, "one-shot HSE06": 3.55}, {"member": "1 × (HCl taken up) on each face", "r²SCAN+rVV10": 2.15, "one-shot HSE06": 3.08}, {"member": "1 × (NH3 taken up) on each face", "r²SCAN+rVV10": 2.3, "one-shot HSE06": 3.21}], "agreement": {"margin": 0.05, "one-shot HSE06 against r²SCAN+rVV10": {"on_each_member's_sign": {"agree": 7, "disagree": 0}, "on_each_pair's_order": {"agree": 16, "disagree": 0, "too_close_to_tell": 5}, "mean_difference": 0.913, "mean_absolute_difference_as_percent_of_the_mean_size": 38.9, "mean_absolute_difference_in_changes_between_members_as_percent_of_their_mean_size": 10.9}}}, {"quantity": "the crystal's ionisation energy through the film's faces, as their mean, in eV", "methods_and_checks": [{"for": ["bare"], "about": "Single points, in VASP unless another code is named, on r²SCAN+rVV10 structures that the learned potential PET-MAD searched, at 0 K with static nuclei. One-shot HSE06 is HSE06's energy and levels on r²SCAN+rVV10's orbitals, without self-consistency. The crystals' ionisation energies in HSE06, one-shot or self-consistent, against 9 from photoemission on oxides and GaN: 7% off on average (our mark is 10%), and 3 are too large in size; the changes between them are 71% off (mark 50%), and 24 of 27 go the right way. This missed our marks. A search with twice the effort, from another seed, found a lower form, by over 0.02 J/m², in 0 of 40 bare films that keep their phase. The largest gain was 0.00 J/m², or 0% of their mean surface energy. The records give the forms so found, but a film with no such start may have missed as much. One-shot gaps are wider than self-consistent ones by 10% in TiO2, 32% in CeO2, and within 5% of them in our other compounds that had both."}, {"for": ["1 × (H2O taken up) on each face", "3 × (H2O taken up) on each face", "4 × (H2O taken up) on each face", "1 × (HF taken up) on each face", "3 × (HF taken up) on each face", "1 × (HCl taken up) on each face", "1 × (NH3 taken up) on each face"], "about": "Single points, in VASP unless another code is named, on r²SCAN+rVV10 structures that the learned potential PET-MAD searched, at 0 K with static nuclei. One-shot HSE06 is HSE06's energy and levels on r²SCAN+rVV10's orbitals, without self-consistency. The crystals' ionisation energies in HSE06, one-shot or self-consistent, against 9 from photoemission on oxides and GaN: 7% off on average (our mark is 10%), and 3 are too large in size; the changes between them are 71% off (mark 50%), and 24 of 27 go the right way. This missed our marks. A search with twice the effort, from another seed, found a lower form, by over 0.02 J/m², in 3 of 34 films with an ending or moved ions that keep their phase. The largest gain was 0.09 J/m², or 8% of their mean surface energy. The records give the forms so found, but a film with no such start may have missed as much. With hydrogen on the faces, the levels depend on which of several nearly tied arrangements is lowest. In 33 of our first 94 watered films with several forms, those within 0.1 eV of each other differed by over 0.5 eV in the vacuum's step, and by up to 1.9 eV, or 30% of an ionisation energy. One-shot gaps are wider than self-consistent ones by 10% in TiO2, 32% in CeO2, and within 5% of them in our other compounds that had both."}], "members": [{"member": "bare", "r²SCAN+rVV10": 6.08, "one-shot HSE06": 6.62}, {"member": "1 × (H2O taken up) on each face", "r²SCAN+rVV10": 6.93, "one-shot HSE06": 7.48}, {"member": "3 × (H2O taken up) on each face", "r²SCAN+rVV10": 5.69, "one-shot HSE06": 6.23}, {"member": "4 × (H2O taken up) on each face", "note": "It was cut through a plane of cations, which left at least one face grooved or stepped, with its outer plane only partly filled. Its layers here are equal groups of cations in order of their heights as cut, and one may span two planes. It lies on another cut of the crystal than the one that breaks the fewest bonds, on which it ended higher or left its phase. Like films may lie on either cut, and a difference between them can be mainly due to that. The bare film that its change counts from lies on another cut of the crystal, so that change includes rearranging the film from one cut to the other. Some of its molecules are on no cation, and its levels depend on how those are turned, so they aren't compared."}, {"member": "1 × (HF taken up) on each face", "r²SCAN+rVV10": 7.02, "one-shot HSE06": 7.56}, {"member": "3 × (HF taken up) on each face", "note": "It was cut through a plane of cations, which left at least one face grooved or stepped, with its outer plane only partly filled. Its layers here are equal groups of cations in order of their heights as cut, and one may span two planes. It lies on another cut of the crystal than the one that breaks the fewest bonds, on which it ended higher or left its phase. Like films may lie on either cut, and a difference between them can be mainly due to that. The bare film that its change counts from lies on another cut of the crystal, so that change includes rearranging the film from one cut to the other.", "r²SCAN+rVV10": 7.69, "one-shot HSE06": 8.23}, {"member": "1 × (HCl taken up) on each face", "r²SCAN+rVV10": 7.19, "one-shot HSE06": 7.74}, {"member": "1 × (NH3 taken up) on each face", "r²SCAN+rVV10": 5.43, "one-shot HSE06": 5.98}], "agreement": {"margin": 0.05, "one-shot HSE06 against r²SCAN+rVV10": {"on_each_member's_sign": {"agree": 7, "disagree": 0}, "on_each_pair's_order": {"agree": 21, "disagree": 0}, "mean_difference": 0.544, "mean_absolute_difference_as_percent_of_the_mean_size": 8.3, "mean_absolute_difference_in_changes_between_members_as_percent_of_their_mean_size": 0.6}}}, {"quantity": "the mean surface stress, in N/m", "methods_and_checks": [{"for": ["bare"], "about": "Single points, in VASP unless another code is named, on r²SCAN+rVV10 structures that the learned potential PET-MAD searched, at 0 K with static nuclei. One-shot HSE06 is HSE06's energy and levels on r²SCAN+rVV10's orbitals, without self-consistency. It hasn't been checked against measurements. A search with twice the effort, from another seed, found a lower form, by over 0.02 J/m², in 0 of 40 bare films that keep their phase. The largest gain was 0.00 J/m², or 0% of their mean surface energy. The records give the forms so found, but a film with no such start may have missed as much."}, {"for": ["1 × (H2O taken up) on each face", "3 × (H2O taken up) on each face", "4 × (H2O taken up) on each face", "1 × (HF taken up) on each face", "3 × (HF taken up) on each face", "1 × (HCl taken up) on each face", "1 × (NH3 taken up) on each face"], "about": "Single points, in VASP unless another code is named, on r²SCAN+rVV10 structures that the learned potential PET-MAD searched, at 0 K with static nuclei. One-shot HSE06 is HSE06's energy and levels on r²SCAN+rVV10's orbitals, without self-consistency. It hasn't been checked against measurements. A search with twice the effort, from another seed, found a lower form, by over 0.02 J/m², in 3 of 34 films with an ending or moved ions that keep their phase. The largest gain was 0.09 J/m², or 8% of their mean surface energy. The records give the forms so found, but a film with no such start may have missed as much."}], "members": [{"member": "bare", "r²SCAN+rVV10": -0.79}, {"member": "1 × (H2O taken up) on each face", "r²SCAN+rVV10": -0.29}, {"member": "3 × (H2O taken up) on each face", "r²SCAN+rVV10": 0.77}, {"member": "4 × (H2O taken up) on each face", "note": "It was cut through a plane of cations, which left at least one face grooved or stepped, with its outer plane only partly filled. Its layers here are equal groups of cations in order of their heights as cut, and one may span two planes. It lies on another cut of the crystal than the one that breaks the fewest bonds, on which it ended higher or left its phase. Like films may lie on either cut, and a difference between them can be mainly due to that. The bare film that its change counts from lies on another cut of the crystal, so that change includes rearranging the film from one cut to the other. Some of its molecules are on no cation, and its levels depend on how those are turned, so they aren't compared.", "r²SCAN+rVV10": 0.28}, {"member": "1 × (HF taken up) on each face", "r²SCAN+rVV10": -0.72}, {"member": "3 × (HF taken up) on each face", "note": "It was cut through a plane of cations, which left at least one face grooved or stepped, with its outer plane only partly filled. Its layers here are equal groups of cations in order of their heights as cut, and one may span two planes. It lies on another cut of the crystal than the one that breaks the fewest bonds, on which it ended higher or left its phase. Like films may lie on either cut, and a difference between them can be mainly due to that. The bare film that its change counts from lies on another cut of the crystal, so that change includes rearranging the film from one cut to the other.", "r²SCAN+rVV10": -1.67}, {"member": "1 × (HCl taken up) on each face", "r²SCAN+rVV10": -1.24}, {"member": "1 × (NH3 taken up) on each face", "r²SCAN+rVV10": -0.57}]}, {"quantity": "the polar shift in the film's middle, as a percentage of the crystal's", "methods_and_checks": [{"for": ["bare"], "about": "Single points, in VASP unless another code is named, on r²SCAN+rVV10 structures that the learned potential PET-MAD searched, at 0 K with static nuclei. One-shot HSE06 is HSE06's energy and levels on r²SCAN+rVV10's orbitals, without self-consistency. It hasn't been checked against measurements. A search with twice the effort, from another seed, found a lower form, by over 0.02 J/m², in 0 of 40 bare films that keep their phase. The largest gain was 0.00 J/m², or 0% of their mean surface energy. The records give the forms so found, but a film with no such start may have missed as much."}, {"for": ["1 × (H2O taken up) on each face", "3 × (H2O taken up) on each face", "4 × (H2O taken up) on each face", "1 × (HF taken up) on each face", "3 × (HF taken up) on each face", "1 × (HCl taken up) on each face", "1 × (NH3 taken up) on each face"], "about": "Single points, in VASP unless another code is named, on r²SCAN+rVV10 structures that the learned potential PET-MAD searched, at 0 K with static nuclei. One-shot HSE06 is HSE06's energy and levels on r²SCAN+rVV10's orbitals, without self-consistency. It hasn't been checked against measurements. A search with twice the effort, from another seed, found a lower form, by over 0.02 J/m², in 3 of 34 films with an ending or moved ions that keep their phase. The largest gain was 0.09 J/m², or 8% of their mean surface energy. The records give the forms so found, but a film with no such start may have missed as much. With hydrogen on the faces, the levels depend on which of several nearly tied arrangements is lowest. In 33 of our first 94 watered films with several forms, those within 0.1 eV of each other differed by over 0.5 eV in the vacuum's step, and by up to 1.9 eV, or 30% of an ionisation energy."}], "members": [{"member": "bare", "r²SCAN+rVV10": 100.0}, {"member": "1 × (H2O taken up) on each face", "r²SCAN+rVV10": 100.0}, {"member": "3 × (H2O taken up) on each face", "r²SCAN+rVV10": 100.0}, {"member": "4 × (H2O taken up) on each face", "note": "It was cut through a plane of cations, which left at least one face grooved or stepped, with its outer plane only partly filled. Its layers here are equal groups of cations in order of their heights as cut, and one may span two planes. It lies on another cut of the crystal than the one that breaks the fewest bonds, on which it ended higher or left its phase. Like films may lie on either cut, and a difference between them can be mainly due to that. The bare film that its change counts from lies on another cut of the crystal, so that change includes rearranging the film from one cut to the other. Some of its molecules are on no cation, and its levels depend on how those are turned, so they aren't compared.", "r²SCAN+rVV10": 100.0}, {"member": "1 × (HF taken up) on each face", "r²SCAN+rVV10": 100.0}, {"member": "3 × (HF taken up) on each face", "note": "It was cut through a plane of cations, which left at least one face grooved or stepped, with its outer plane only partly filled. Its layers here are equal groups of cations in order of their heights as cut, and one may span two planes. It lies on another cut of the crystal than the one that breaks the fewest bonds, on which it ended higher or left its phase. Like films may lie on either cut, and a difference between them can be mainly due to that. The bare film that its change counts from lies on another cut of the crystal, so that change includes rearranging the film from one cut to the other.", "r²SCAN+rVV10": 100.0}, {"member": "1 × (HCl taken up) on each face", "r²SCAN+rVV10": 100.0}, {"member": "1 × (NH3 taken up) on each face", "r²SCAN+rVV10": 100.0}]}, {"quantity": "the mean surface energy of its two faces, against free H2O at 0 K, in J/m²", "methods_and_checks": ["Single points, in VASP unless another code is named, on r²SCAN+rVV10 structures that the learned potential PET-MAD searched, at 0 K with static nuclei. One-shot HSE06 is HSE06's energy and levels on r²SCAN+rVV10's orbitals, without self-consistency. r²SCAN+rVV10's adsorption energies of water, with no vibrations, against 10 heats measured on oxides' powders: 39% off on average (our mark is 25%), and 10 are too large in size; the changes between them are 59% off (mark 50%), and 26 of 33 go the right way. This missed our marks. r²SCAN+rVV10's adsorption energies of water and ammonia, with no vibrations, against 6 from thermal desorption off single faces of TiO2 and MgO: 24% off on average (our mark is 25%), and 5 are too large in size; the changes between them are 40% off (mark 50%), and 6 of 6 go the right way. This met our marks. r²SCAN+rVV10's surface energies with water, against 7 measured on powders: 62% off on average (our mark is 25%), and 0 are too large in size; the changes between them are 92% off (mark 50%), and 13 of 17 go the right way. This missed our marks. A search with twice the effort, from another seed, found a lower form, by over 0.02 J/m², in 3 of 34 films with an ending or moved ions that keep their phase. The largest gain was 0.09 J/m², or 8% of their mean surface energy. The records give the forms so found, but a film with no such start may have missed as much."], "members": [{"member": "1 × (H2O taken up) on each face", "r²SCAN+rVV10": 0.95, "r²SCAN": 0.793, "PBEsol": 0.741, "LDA": 0.723, "one-shot HSE06": 0.79}, {"member": "3 × (H2O taken up) on each face", "r²SCAN+rVV10": -1.179, "r²SCAN": -1.247, "PBEsol": -1.099, "LDA": -1.45, "one-shot HSE06": -1.038}, {"member": "4 × (H2O taken up) on each face", "note": "It was cut through a plane of cations, which left at least one face grooved or stepped, with its outer plane only partly filled. Its layers here are equal groups of cations in order of their heights as cut, and one may span two planes. It lies on another cut of the crystal than the one that breaks the fewest bonds, on which it ended higher or left its phase. Like films may lie on either cut, and a difference between them can be mainly due to that. The bare film that its change counts from lies on another cut of the crystal, so that change includes rearranging the film from one cut to the other. Some of its molecules are on no cation, and its levels depend on how those are turned, so they aren't compared.", "r²SCAN+rVV10": -1.583, "r²SCAN": -1.564, "PBEsol": -1.479, "LDA": -2.019, "one-shot HSE06": -1.288}], "agreement": {"margin": 0.02, "all methods": {"on_each_member's_sign": {"agree": 3, "disagree": 0}, "on_each_pair's_order": {"agree": 3, "disagree": 0}}, "r²SCAN against r²SCAN+rVV10": {"on_each_member's_sign": {"agree": 3, "disagree": 0}, "on_each_pair's_order": {"agree": 3, "disagree": 0}, "mean_difference": -0.0687, "mean_absolute_difference_as_percent_of_the_mean_size": 6.6, "mean_absolute_difference_in_changes_between_members_as_percent_of_their_mean_size": 6.9}, "PBEsol against r²SCAN+rVV10": {"on_each_member's_sign": {"agree": 3, "disagree": 0}, "on_each_pair's_order": {"agree": 3, "disagree": 0}, "mean_difference": -0.00833, "mean_absolute_difference_as_percent_of_the_mean_size": 10.6, "mean_absolute_difference_in_changes_between_members_as_percent_of_their_mean_size": 12.4}, "LDA against r²SCAN+rVV10": {"on_each_member's_sign": {"agree": 3, "disagree": 0}, "on_each_pair's_order": {"agree": 3, "disagree": 0}, "mean_difference": -0.311, "mean_absolute_difference_as_percent_of_the_mean_size": 25.2, "mean_absolute_difference_in_changes_between_members_as_percent_of_their_mean_size": 8.3}, "one-shot HSE06 against r²SCAN+rVV10": {"on_each_member's_sign": {"agree": 3, "disagree": 0}, "on_each_pair's_order": {"agree": 3, "disagree": 0}, "mean_difference": 0.092, "mean_absolute_difference_as_percent_of_the_mean_size": 16.1, "mean_absolute_difference_in_changes_between_members_as_percent_of_their_mean_size": 18.0}}}, {"quantity": "the film's energy over the compound's usual crystal, against free H2O at 0 K, in meV per cation", "methods_and_checks": ["Single points, in VASP unless another code is named, on r²SCAN+rVV10 structures that the learned potential PET-MAD searched, at 0 K with static nuclei. One-shot HSE06 is HSE06's energy and levels on r²SCAN+rVV10's orbitals, without self-consistency. r²SCAN+rVV10's adsorption energies of water, with no vibrations, against 10 heats measured on oxides' powders: 39% off on average (our mark is 25%), and 10 are too large in size; the changes between them are 59% off (mark 50%), and 26 of 33 go the right way. This missed our marks. r²SCAN+rVV10's adsorption energies of water and ammonia, with no vibrations, against 6 from thermal desorption off single faces of TiO2 and MgO: 24% off on average (our mark is 25%), and 5 are too large in size; the changes between them are 40% off (mark 50%), and 6 of 6 go the right way. This met our marks. r²SCAN+rVV10's surface energies with water, against 7 measured on powders: 62% off on average (our mark is 25%), and 0 are too large in size; the changes between them are 92% off (mark 50%), and 13 of 17 go the right way. This missed our marks. A search with twice the effort, from another seed, found a lower form, by over 0.02 J/m², in 3 of 34 films with an ending or moved ions that keep their phase. The largest gain was 0.09 J/m², or 8% of their mean surface energy. The records give the forms so found, but a film with no such start may have missed as much."], "members": [{"member": "1 × (H2O taken up) on each face", "r²SCAN+rVV10": 169.8, "r²SCAN": 141.7, "PBEsol": 132.4, "LDA": 129.1, "one-shot HSE06": 141.1}, {"member": "3 × (H2O taken up) on each face", "r²SCAN+rVV10": -210.6, "r²SCAN": -222.7, "PBEsol": -196.3, "LDA": -259.1, "one-shot HSE06": -185.3}, {"member": "4 × (H2O taken up) on each face", "note": "It was cut through a plane of cations, which left at least one face grooved or stepped, with its outer plane only partly filled. Its layers here are equal groups of cations in order of their heights as cut, and one may span two planes. It lies on another cut of the crystal than the one that breaks the fewest bonds, on which it ended higher or left its phase. Like films may lie on either cut, and a difference between them can be mainly due to that. The bare film that its change counts from lies on another cut of the crystal, so that change includes rearranging the film from one cut to the other. Some of its molecules are on no cation, and its levels depend on how those are turned, so they aren't compared.", "r²SCAN+rVV10": -282.7, "r²SCAN": -279.3, "PBEsol": -264.2, "LDA": -360.6, "one-shot HSE06": -230.0}], "agreement": {"margin": 3.0, "all methods": {"on_each_member's_sign": {"agree": 3, "disagree": 0}, "on_each_pair's_order": {"agree": 3, "disagree": 0}}, "r²SCAN against r²SCAN+rVV10": {"on_each_member's_sign": {"agree": 3, "disagree": 0}, "on_each_pair's_order": {"agree": 3, "disagree": 0}, "mean_difference": -12.3, "mean_absolute_difference_as_percent_of_the_mean_size": 6.6, "mean_absolute_difference_in_changes_between_members_as_percent_of_their_mean_size": 7.0}, "PBEsol against r²SCAN+rVV10": {"on_each_member's_sign": {"agree": 3, "disagree": 0}, "on_each_pair's_order": {"agree": 3, "disagree": 0}, "mean_difference": -1.53, "mean_absolute_difference_as_percent_of_the_mean_size": 10.6, "mean_absolute_difference_in_changes_between_members_as_percent_of_their_mean_size": 12.4}, "LDA against r²SCAN+rVV10": {"on_each_member's_sign": {"agree": 3, "disagree": 0}, "on_each_pair's_order": {"agree": 3, "disagree": 0}, "mean_difference": -55.7, "mean_absolute_difference_as_percent_of_the_mean_size": 25.2, "mean_absolute_difference_in_changes_between_members_as_percent_of_their_mean_size": 8.2}, "one-shot HSE06 against r²SCAN+rVV10": {"on_each_member's_sign": {"agree": 3, "disagree": 0}, "on_each_pair's_order": {"agree": 3, "disagree": 0}, "mean_difference": 16.4, "mean_absolute_difference_as_percent_of_the_mean_size": 16.1, "mean_absolute_difference_in_changes_between_members_as_percent_of_their_mean_size": 18.0}}}, {"quantity": "the energy of the change from the bare film, against free H2O at 0 K, in eV for each (H2O taken up)", "methods_and_checks": ["Single points, in VASP unless another code is named, on r²SCAN+rVV10 structures that the learned potential PET-MAD searched, at 0 K with static nuclei. One-shot HSE06 is HSE06's energy and levels on r²SCAN+rVV10's orbitals, without self-consistency. r²SCAN+rVV10's adsorption energies of water, with no vibrations, against 10 heats measured on oxides' powders: 39% off on average (our mark is 25%), and 10 are too large in size; the changes between them are 59% off (mark 50%), and 26 of 33 go the right way. This missed our marks. r²SCAN+rVV10's adsorption energies of water and ammonia, with no vibrations, against 6 from thermal desorption off single faces of TiO2 and MgO: 24% off on average (our mark is 25%), and 5 are too large in size; the changes between them are 40% off (mark 50%), and 6 of 6 go the right way. This met our marks. r²SCAN+rVV10's surface energies with water, against 7 measured on powders: 62% off on average (our mark is 25%), and 0 are too large in size; the changes between them are 92% off (mark 50%), and 13 of 17 go the right way. This missed our marks. A search with twice the effort, from another seed, found a lower form, by over 0.02 J/m², in 3 of 34 films with an ending or moved ions that keep their phase. The largest gain was 0.09 J/m², or 8% of their mean surface energy. The records give the forms so found, but a film with no such start may have missed as much."], "members": [{"member": "1 × (H2O taken up) on each face", "r²SCAN+rVV10": -2.217, "r²SCAN": -2.09, "PBEsol": -2.006, "LDA": -2.354, "one-shot HSE06": -1.937}, {"member": "3 × (H2O taken up) on each face", "r²SCAN+rVV10": -2.007, "r²SCAN": -1.911, "PBEsol": -1.764, "LDA": -2.079, "one-shot HSE06": -1.734}, {"member": "4 × (H2O taken up) on each face", "note": "It was cut through a plane of cations, which left at least one face grooved or stepped, with its outer plane only partly filled. Its layers here are equal groups of cations in order of their heights as cut, and one may span two planes. It lies on another cut of the crystal than the one that breaks the fewest bonds, on which it ended higher or left its phase. Like films may lie on either cut, and a difference between them can be mainly due to that. The bare film that its change counts from lies on another cut of the crystal, so that change includes rearranging the film from one cut to the other. Some of its molecules are on no cation, and its levels depend on how those are turned, so they aren't compared.", "r²SCAN+rVV10": -1.685, "r²SCAN": -1.575, "PBEsol": -1.493, "LDA": -1.813, "one-shot HSE06": -1.412}], "agreement": {"margin": 0.03, "all methods": {"on_each_member's_sign": {"agree": 3, "disagree": 0}, "on_each_pair's_order": {"agree": 3, "disagree": 0}}, "r²SCAN against r²SCAN+rVV10": {"on_each_member's_sign": {"agree": 3, "disagree": 0}, "on_each_pair's_order": {"agree": 3, "disagree": 0}, "mean_difference": 0.111, "mean_absolute_difference_as_percent_of_the_mean_size": 5.6, "mean_absolute_difference_in_changes_between_members_as_percent_of_their_mean_size": 5.8}, "PBEsol against r²SCAN+rVV10": {"on_each_member's_sign": {"agree": 3, "disagree": 0}, "on_each_pair's_order": {"agree": 3, "disagree": 0}, "mean_difference": 0.215, "mean_absolute_difference_as_percent_of_the_mean_size": 10.9, "mean_absolute_difference_in_changes_between_members_as_percent_of_their_mean_size": 9.6}, "LDA against r²SCAN+rVV10": {"on_each_member's_sign": {"agree": 3, "disagree": 0}, "on_each_pair's_order": {"agree": 3, "disagree": 0}, "mean_difference": -0.112, "mean_absolute_difference_as_percent_of_the_mean_size": 5.7, "mean_absolute_difference_in_changes_between_members_as_percent_of_their_mean_size": 12.2}, "one-shot HSE06 against r²SCAN+rVV10": {"on_each_member's_sign": {"agree": 3, "disagree": 0}, "on_each_pair's_order": {"agree": 3, "disagree": 0}, "mean_difference": 0.275, "mean_absolute_difference_as_percent_of_the_mean_size": 14.0, "mean_absolute_difference_in_changes_between_members_as_percent_of_their_mean_size": 1.3}}}, {"quantity": "the mean surface energy of its two faces, against free HF at 0 K, in J/m²", "methods_and_checks": ["Single points, in VASP unless another code is named, on r²SCAN+rVV10 structures that the learned potential PET-MAD searched, at 0 K with static nuclei. One-shot HSE06 is HSE06's energy and levels on r²SCAN+rVV10's orbitals, without self-consistency. It hasn't been checked against measurements. A search with twice the effort, from another seed, found a lower form, by over 0.02 J/m², in 3 of 34 films with an ending or moved ions that keep their phase. The largest gain was 0.09 J/m², or 8% of their mean surface energy. The records give the forms so found, but a film with no such start may have missed as much."], "members": [{"member": "1 × (HF taken up) on each face", "r²SCAN+rVV10": 0.795, "r²SCAN": 0.616, "PBEsol": 0.615, "LDA": 0.625, "one-shot HSE06": 0.609}, {"member": "3 × (HF taken up) on each face", "note": "It was cut through a plane of cations, which left at least one face grooved or stepped, with its outer plane only partly filled. Its layers here are equal groups of cations in order of their heights as cut, and one may span two planes. It lies on another cut of the crystal than the one that breaks the fewest bonds, on which it ended higher or left its phase. Like films may lie on either cut, and a difference between them can be mainly due to that. The bare film that its change counts from lies on another cut of the crystal, so that change includes rearranging the film from one cut to the other.", "r²SCAN+rVV10": -1.311, "r²SCAN": -1.375, "PBEsol": -1.156, "LDA": -1.53, "one-shot HSE06": -1.134}], "agreement": {"margin": 0.02, "all methods": {"on_each_member's_sign": {"agree": 2, "disagree": 0}, "on_each_pair's_order": {"agree": 1, "disagree": 0}}, "r²SCAN against r²SCAN+rVV10": {"on_each_member's_sign": {"agree": 2, "disagree": 0}, "on_each_pair's_order": {"agree": 1, "disagree": 0}, "mean_difference": -0.122, "mean_absolute_difference_as_percent_of_the_mean_size": 11.5, "mean_absolute_difference_in_changes_between_members_as_percent_of_their_mean_size": 5.5}, "PBEsol against r²SCAN+rVV10": {"on_each_member's_sign": {"agree": 2, "disagree": 0}, "on_each_pair's_order": {"agree": 1, "disagree": 0}, "mean_difference": -0.0125, "mean_absolute_difference_as_percent_of_the_mean_size": 15.9, "mean_absolute_difference_in_changes_between_members_as_percent_of_their_mean_size": 15.9}, "LDA against r²SCAN+rVV10": {"on_each_member's_sign": {"agree": 2, "disagree": 0}, "on_each_pair's_order": {"agree": 1, "disagree": 0}, "mean_difference": -0.195, "mean_absolute_difference_as_percent_of_the_mean_size": 18.5, "mean_absolute_difference_in_changes_between_members_as_percent_of_their_mean_size": 2.3}, "one-shot HSE06 against r²SCAN+rVV10": {"on_each_member's_sign": {"agree": 2, "disagree": 0}, "on_each_pair's_order": {"agree": 1, "disagree": 0}, "mean_difference": -0.0045, "mean_absolute_difference_as_percent_of_the_mean_size": 17.2, "mean_absolute_difference_in_changes_between_members_as_percent_of_their_mean_size": 17.2}}}, {"quantity": "the film's energy over the compound's usual crystal, against free HF at 0 K, in meV per cation", "methods_and_checks": ["Single points, in VASP unless another code is named, on r²SCAN+rVV10 structures that the learned potential PET-MAD searched, at 0 K with static nuclei. One-shot HSE06 is HSE06's energy and levels on r²SCAN+rVV10's orbitals, without self-consistency. It hasn't been checked against measurements. A search with twice the effort, from another seed, found a lower form, by over 0.02 J/m², in 3 of 34 films with an ending or moved ions that keep their phase. The largest gain was 0.09 J/m², or 8% of their mean surface energy. The records give the forms so found, but a film with no such start may have missed as much."], "members": [{"member": "1 × (HF taken up) on each face", "r²SCAN+rVV10": 141.9, "r²SCAN": 110.1, "PBEsol": 109.9, "LDA": 111.7, "one-shot HSE06": 108.8}, {"member": "3 × (HF taken up) on each face", "note": "It was cut through a plane of cations, which left at least one face grooved or stepped, with its outer plane only partly filled. Its layers here are equal groups of cations in order of their heights as cut, and one may span two planes. It lies on another cut of the crystal than the one that breaks the fewest bonds, on which it ended higher or left its phase. Like films may lie on either cut, and a difference between them can be mainly due to that. The bare film that its change counts from lies on another cut of the crystal, so that change includes rearranging the film from one cut to the other.", "r²SCAN+rVV10": -234.3, "r²SCAN": -245.7, "PBEsol": -206.5, "LDA": -273.2, "one-shot HSE06": -202.6}], "agreement": {"margin": 3.0, "all methods": {"on_each_member's_sign": {"agree": 2, "disagree": 0}, "on_each_pair's_order": {"agree": 1, "disagree": 0}}, "r²SCAN against r²SCAN+rVV10": {"on_each_member's_sign": {"agree": 2, "disagree": 0}, "on_each_pair's_order": {"agree": 1, "disagree": 0}, "mean_difference": -21.6, "mean_absolute_difference_as_percent_of_the_mean_size": 11.5, "mean_absolute_difference_in_changes_between_members_as_percent_of_their_mean_size": 5.4}, "PBEsol against r²SCAN+rVV10": {"on_each_member's_sign": {"agree": 2, "disagree": 0}, "on_each_pair's_order": {"agree": 1, "disagree": 0}, "mean_difference": -2.1, "mean_absolute_difference_as_percent_of_the_mean_size": 15.9, "mean_absolute_difference_in_changes_between_members_as_percent_of_their_mean_size": 15.9}, "LDA against r²SCAN+rVV10": {"on_each_member's_sign": {"agree": 2, "disagree": 0}, "on_each_pair's_order": {"agree": 1, "disagree": 0}, "mean_difference": -34.5, "mean_absolute_difference_as_percent_of_the_mean_size": 18.4, "mean_absolute_difference_in_changes_between_members_as_percent_of_their_mean_size": 2.3}, "one-shot HSE06 against r²SCAN+rVV10": {"on_each_member's_sign": {"agree": 2, "disagree": 0}, "on_each_pair's_order": {"agree": 1, "disagree": 0}, "mean_difference": -0.7, "mean_absolute_difference_as_percent_of_the_mean_size": 17.2, "mean_absolute_difference_in_changes_between_members_as_percent_of_their_mean_size": 17.2}}}, {"quantity": "the energy of the change from the bare film, against free HF at 0 K, in eV for each (HF taken up)", "methods_and_checks": ["Single points, in VASP unless another code is named, on r²SCAN+rVV10 structures that the learned potential PET-MAD searched, at 0 K with static nuclei. One-shot HSE06 is HSE06's energy and levels on r²SCAN+rVV10's orbitals, without self-consistency. It hasn't been checked against measurements. A search with twice the effort, from another seed, found a lower form, by over 0.02 J/m², in 3 of 34 films with an ending or moved ions that keep their phase. The largest gain was 0.09 J/m², or 8% of their mean surface energy. The records give the forms so found, but a film with no such start may have missed as much."], "members": [{"member": "1 × (HF taken up) on each face", "r²SCAN+rVV10": -2.495, "r²SCAN": -2.406, "PBEsol": -2.231, "LDA": -2.528, "one-shot HSE06": -2.259}, {"member": "3 × (HF taken up) on each face", "note": "It was cut through a plane of cations, which left at least one face grooved or stepped, with its outer plane only partly filled. Its layers here are equal groups of cations in order of their heights as cut, and one may span two planes. It lies on another cut of the crystal than the one that breaks the fewest bonds, on which it ended higher or left its phase. Like films may lie on either cut, and a difference between them can be mainly due to that. The bare film that its change counts from lies on another cut of the crystal, so that change includes rearranging the film from one cut to the other.", "r²SCAN+rVV10": -2.086, "r²SCAN": -1.988, "PBEsol": -1.798, "LDA": -2.126, "one-shot HSE06": -1.791}], "agreement": {"margin": 0.03, "all methods": {"on_each_member's_sign": {"agree": 2, "disagree": 0}, "on_each_pair's_order": {"agree": 1, "disagree": 0}}, "r²SCAN against r²SCAN+rVV10": {"on_each_member's_sign": {"agree": 2, "disagree": 0}, "on_each_pair's_order": {"agree": 1, "disagree": 0}, "mean_difference": 0.0935, "mean_absolute_difference_as_percent_of_the_mean_size": 4.1, "mean_absolute_difference_in_changes_between_members_as_percent_of_their_mean_size": 2.2}, "PBEsol against r²SCAN+rVV10": {"on_each_member's_sign": {"agree": 2, "disagree": 0}, "on_each_pair's_order": {"agree": 1, "disagree": 0}, "mean_difference": 0.276, "mean_absolute_difference_as_percent_of_the_mean_size": 12.0, "mean_absolute_difference_in_changes_between_members_as_percent_of_their_mean_size": 5.9}, "LDA against r²SCAN+rVV10": {"on_each_member's_sign": {"agree": 2, "disagree": 0}, "on_each_pair's_order": {"agree": 1, "disagree": 0}, "mean_difference": -0.0365, "mean_absolute_difference_as_percent_of_the_mean_size": 1.6, "mean_absolute_difference_in_changes_between_members_as_percent_of_their_mean_size": 1.7}, "one-shot HSE06 against r²SCAN+rVV10": {"on_each_member's_sign": {"agree": 2, "disagree": 0}, "on_each_pair's_order": {"agree": 1, "disagree": 0}, "mean_difference": 0.266, "mean_absolute_difference_as_percent_of_the_mean_size": 11.6, "mean_absolute_difference_in_changes_between_members_as_percent_of_their_mean_size": 14.4}}}]}